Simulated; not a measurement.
{"formula": "YNi2Ge2", "space_group": "I4/mmm", "property": "surface energy and work function", "of": {"face": "(1 0 1)", "termination": "half a plane of Y, with Ni at 0.93 Å beneath it as cut"}, "method": {"name": "r²SCAN on a slab", "program": "dft", "known_error": "In our r²SCAN tests, work functions were 0.2 eV too low on average and up to 0.7 (37 faces of 16 crystals), and five elements' mean surface energies within 21% of measurement; compounds' are untested."}, "notes": ["The slab has no spin, so any moment that Ni would take up at the face is left out.", "The surface stress is rough: in our test on one face of a metal, it went from 0.8 to 1.9 N/m with the mesh and the thickness.", "The cut leaves half of one plane on each side, and a face that ends in a whole plane can have very different values.", "The cut breaks 18.8 Y–Ge (3.12 Å), 18.8 Y–Ni (3.16 Å), 9.4 Ni–Ge (2.34 Å) and 9.4 Ni–Ni (2.86 Å) bonds per nm², for the two new faces together.", "The slab is bare and stoichiometric. A learned potential (PET-OMat) chose its cut and starting positions, from which r²SCAN relaxed it. A reconstruction may have been missed, and no other thickness was tried."], "structure": {"cell": {"a": 4.042, "c": 9.736}, "sites": [["Y", "2a", 0, 0, 0], ["Ni", "4d", 0, 0.5, 0.25], ["Ge", "4e", 0, 0, 0.3703]], "relaxed_in": "r²SCAN", "starting_structure": "a calculated one from the Materials Project", "slab": {"atoms": 40, "thickness_A": 14.9, "surface_cell": {"a": 4.04, "b": 10.54, "gamma": 90.0}}}, "values": {"surface_energy_J_per_m2": 1.6, "work_function_eV": 3.51, "tensile_surface_stress_averaged_over_directions_N_per_m": 0.9, "outer_atoms_move_out_from_slab_middle_A": {"Y": -0.37}}, "ground_state": {"method": "r²SCAN", "program": "dft", "energy_above_hull_meV_per_atom": 0, "magnetic_order": "none"}, "notes_on_the_results": {"notes": ["Another cut of this face gives 1.64 J/m², as the mean of its two sides."]}, "run_times": {"this_property": ["The learned potential PET-OMat, first guess at the structure, which DFT may not use (5 atoms): 10 s on 4 vCPUs (AMD EPYC).", "The learned potential PET-OMat, screening and relaxations of candidate slabs, 3 runs (at most 112 atoms): from 30 s (1 face) to 2.0 min (12 faces) on 16 vCPUs (Intel Xeon), summing to 3.0 min.", "r²SCAN relaxation in a fixed cell, 4 runs (cell with vacuum): from 16 s (15 atoms, 81 k-points, 4 steps) to 72 s (40 atoms, 36 k-points, 6 steps) on 16 vCPUs (AMD EPYC), summing to 3.3 min.", "r²SCAN single point, 4 runs: from 26 s (10 atoms, 1,512 k-points) to 73 s (40 atoms, 84 k-points, cell with vacuum) on 16 vCPUs (AMD EPYC), summing to 3.9 min.", "r²SCAN single point, 4 runs: from 28 s (5 atoms, 14×14×14 k-mesh) to 1.9 min (15 atoms, 196 k-points, cell with vacuum) on 4 vCPUs, summing to 4.5 min.", "Together these used 3.0 vCPU-hours.", "These runs were for 4 cuts of its faces together."]}}